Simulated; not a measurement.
{"formula": "ZnWO4", "space_group": "P2/c", "property": "relaxed structure and ground state", "method": {"name": "r²SCAN+D4", "program": "dft", "in_general": "The crystal is relaxed with density functional theory in a plane-wave PAW code, using r²SCAN+D4, with spin. That is r²SCAN, a meta-GGA functional, with the D4 correction for dispersion forces. DFT starts from a learned potential's guess (PET-MAD or PET-OMat) where that lies near the starting structure, and from the starting structure too where the guess goes far. A few collinear magnetic orders are tried wherever a moment survives, and the relaxation keeps the starting symmetry unless such an order lowers it. All this is at 0 K, for perfectly ordered crystals, without zero-point energy, spin–orbit coupling or a Hubbard U. D4 adds an attraction between pairs of atoms, whose strength goes by their elements, their numbers of neighbours and their estimated charges, and a term for triples. For many elements the pairs' strength can change abruptly with the number of neighbours, which put steps of up to 40 meV per atom in the energies of their measured crystals as we scaled the cells. Such steps turned up with Be, Na, Mg, K, Ca, Cr, Mn, Fe, Co, Ni, Rb, Sr, Tc, Ru, Pd, In, Sn, Cs, Ba, Eu, Re, Os, Tl and Pb, though seldom with some of them. Smaller ones, of up to about 7 meV per atom, also turned up with some of the other elements, most often Mo and W."}, "structure": {"cell": {"a": 4.661, "b": 5.705, "c": 4.904, "beta": 90.49}, "sites": [["Zn", "2e", 0, 0.1789, 0.25], ["W", "2f", 0.5, 0.6833, 0.25], ["O", "4g", 0.2436, 0.1231, 0.5968], ["O", "4g", 0.2826, 0.3941, 0.0638]], "relaxed_in": "r²SCAN+D4", "starting_structure": "a measured one from the Crystallography Open Database", "before_relaxation": {"space_group": "P2/c", "cell": {"a": 4.699, "b": 5.729, "c": 4.937, "beta": 90.61}, "sites": [["Zn", "2e", 0, 0.184, 0.25], ["W", "2f", 0.5, 0.6826, 0.25], ["O", "4g", 0.2435, 0.1223, 0.6004], ["O", "4g", 0.2831, 0.3949, 0.0637]]}}, "values": {"volume_Å3_per_atom": 10.87, "density_g_per_cm3": 7.98, "formation_energy_eV_per_atom": -2.174, "band_gap_eV": 3.29, "least_direct_gap_eV": 3.34, "magnetic_order": "none"}, "measured": ["Measured at 293 K: a = 4.699 Å, b = 5.729 Å, c = 4.937 Å and β = 90.61° (Acta Chemica Scandinavica, 1999; COD 1520641). The relaxed volume is 1.9% smaller. In the measured cell, the relaxed fractional coordinates put every atom within 0.03 Å of its measured place."], "notes_on_the_results": {"notes": ["Relaxed ZnWO₄: space group P2/c, 12 atoms in the primitive cell, 10.87 Å³ per atom, 7.98 g/cm³", "Neighbours: Zn has 6 O (2 at 2.02, 2 at 2.06 and 2 at 2.20 Å) [ZnO₆ octahedron, angles 77 to 105°]. W has 6 O (2 at 1.79, 2 at 1.90 and 2 at 2.14 Å) [WO₆ octahedron, uneven bonds, angles 74 to 104°]. O1 has 1 W at 1.79 Å and 2 Zn at 2.06 and 2.20 Å. O2 has 2 W at 1.90 and 2.14 Å and 1 Zn at 2.02 Å. The shortest Zn–Zn distance is 3.19 Å, W–W 3.22 Å and Zn–W 3.46 Å.", "Formation energy: −2.174 eV per atom, from hcp Zn (space group P6_3/mmc), bcc W (space group Im-3m) and O₂ molecules.", "Magnetism: no moments survive from a start with parallel spins.", "Band gap (r²SCAN+D4): 3.29 eV, indirect, from a point near k = (0, 0.17, 0.29) to the zone-boundary point k = (0, 0.5, 0). The least direct gap is 3.34 eV, at the zone-boundary point k = (0, 0.5, 0). Here k is in the reciprocal axes of the conventional cell."]}, "run_times": {"this_calculation": ["r²SCAN+D4 single point, 2 runs (12 atoms): 15 s (300 k-points) and 20 s (72 k-points, spin-polarised) on 4 vCPUs (Intel Xeon).", "r²SCAN+D4 relaxation (12 atoms, 72 k-points, 7 steps): 32 s on 4 vCPUs (Intel Xeon).", "r²SCAN+D4 single point with band energies (12 atoms, 72 k-points, bands at 164 k-points): 6 s on 16 vCPUs (Intel Xeon).", "r²SCAN+D4 single point with band energies (12 atoms, 72 k-points, bands at 32 k-points): 13 s on 4 vCPUs (Intel Xeon).", "Together these used 6.9 vCPU-minutes."]}}